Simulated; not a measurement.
{"material": "amorphous La₀.₉B₀.₁O₁.₅ on 4H-SiC", "family": "amorphous insulators on GaN and silicon carbide", "design": {"channel": "4H-SiC", "host": "La", "guest": "B", "share": 0.1, "nitrogen": 0}, "what": "one periodic stack of amorphous La₀.₉B₀.₁O₁.₅ and 4H-SiC(0001), with two interfaces", "formula": "La31B3C120H24O63Si120", "method": "Quenched from the melt with the learned potential PET-MAD, and partly relaxed in r²SCAN with the channel's inner planes held. The barriers use this stack's line-up, HSE06 edges for the channel, and dielectric-dependent PBE0 edges for the vibrating glass. The channel is two mirrored halves, whose backs are capped with hydrogen and face each other across a gap.", "check_against_measurements": {"summary": "Barriers for holes were compared with 18 photoemission values from three groups, mostly of simple oxides on GaN. A change of insulator within one group's values was 0.63 eV off, against 1.03 eV for predicting no change, but among the metal oxides alone it was hardly better than predicting no change. Barriers for electrons failed the same check (1.6 eV off, no better than no change), and oxynitrides, the interface's own dipole and the other properties are unchecked.", "properties": {"barrier for holes": {"bar": "missed, with an error in a change of 0.63 eV, where 0.5 was allowed and predicting no change gives 1.03", "least_change_taken_as_resolved": "0.65 eV"}}, "failed": {"barrier for electrons": "an error in a change of 1.63 eV, against a bar of 0.50 and 1.60 for predicting no change"}}, "known_limit": "Against 12 measured cases on GaN and SiC, ten of this method's conduction edges were within about 0.8 eV, as often high as low. MgO's was about 3 eV too low, and that of an oxide of Al and Ti 1.5 eV too high. So a change in the barrier for electrons between insulators was no better than predicting none.", "caveats": ["By our own rule, a cell is partly crystallised if its cations' strongest Bragg peak is over half a perfect crystal's. Glassy ones have 0.15 to 0.4 of it, and some lie between.", "The hybrid's gaps of these glasses can miss those of real films by about 2 eV either way. Silica's is 9.9 eV against a measured 8.9 (Afanas'ev and Stesmans, 2000), and MgO's barriers on GaN are 2.3 eV for holes and 0.1 for electrons, against a measured 1.2 and 2.8 (Supardan and colleagues, 2019)."], "quench_ps": 13.8, "partly_crystallised": false, "strongest_bragg_peak_of_the_cations": 0.318, "barriers_ev": {"electrons": 0.404, "holes": 1.6}, "r2scan_gap_at_one_k_point_ev": 1.435, "largest_force_left_ev_angstrom": 0.126, "structure_from_learned_potential": {"lattice_angstrom": [[9.228, 5.328, 0.0], [-9.228, 5.328, 0.0], [0.0, 0.0, 46.174]], "sites_fractional": [["Si", 0.9933, 0.4971, 0.5945], ["Si", 0.167, 0.8333, 0.5953], ["Si", 0.0035, 0.0037, 0.594], ["Si", 0.1664, 0.3363, 0.5941], ["Si", 0.338, 0.6695, 0.5939], ["Si", 0.334, 0.1678, 0.5944], ["Si", 0.5, 0.5015, 0.5954], ["Si", 0.6715, 0.8405, 0.5922], ["Si", 0.4999, 0.9998, 0.5911], ["Si", 0.6626, 0.3296, 0.5941], ["Si", 0.8367, 0.6704, 0.5938], ["Si", 0.8318, 0.1636, 0.5929], ["C", 0.1663, 0.6657, 0.5811], ["C", 0.3315, 0.9998, 0.5801], ["C", 0.1688, 0.1695, 0.5801], ["C", 0.335, 0.5019, 0.5801], ["C", 0.5022, 0.8347, 0.5789], ["C", 0.4993, 0.3348, 0.5803], ["C", 0.6673, 0.6696, 0.581], ["C", 0.8371, 0.0022, 0.5788], ["C", 0.6673, 0.1669, 0.5792], ["C", 0.8291, 0.4993, 0.58], ["C", 0.003, 0.8361, 0.58], ["C", 0.9971, 0.3323, 0.5804], ["Si", 0.1662, 0.6664, 0.5398], ["Si", 0.3329, 0.9998, 0.5392], ["Si", 0.1672, 0.1673, 0.5394], ["Si", 0.3338, 0.5002, 0.5394], ["Si", 0.5002, 0.8335, 0.5385], ["Si", 0.4996, 0.3338, 0.5395], ["Si", 0.6664, 0.6668, 0.5395], ["Si", 0.8343, 0.0004, 0.5386], ["Si", 0.6666, 0.1667, 0.5387], ["Si", 0.8326, 0.4998, 0.5393], ["Si", 0.0009, 0.8338, 0.5394], ["Si", 0.9994, 0.3332, 0.5393], ["C", 0.1667, 0.5, 0.5255], ["C", 0.3333, 0.8333, 0.5255], ["C", 0.1667, 1.0, 0.5255], ["C", 0.3333, 0.3333, 0.5255], ["C", 0.5, 0.6667, 0.5255], ["C", 0.5, 0.1667, 0.5255], ["C", 0.6667, 0.5, 0.5255], ["C", 0.8333, 0.8333, 0.5255], ["C", 0.6667, 1.0, 0.5255], ["C", 0.8333, 0.3333, 0.5255], ["C", 0.0, 0.6667, 0.5255], ["C", 0.0, 0.1667, 0.5255], ["Si", 0.1667, 0.5, 0.4844], ["Si", 0.3333, 0.8333, 0.4844], ["Si", 0.1667, 1.0, 0.4844], ["Si", 0.3333, 0.3333, 0.4844], ["Si", 0.5, 0.6667, 0.4844], ["Si", 0.5, 0.1667, 0.4844], ["Si", 0.6667, 0.5, 0.4844], ["Si", 0.8333, 0.8333, 0.4844], ["Si", 0.6667, 1.0, 0.4844], ["Si", 0.8333, 0.3333, 0.4844], ["Si", 0.0, 0.6667, 0.4844], ["Si", 0.0, 0.1667, 0.4844], ["C", 0.1667, 0.6667, 0.4708], ["C", 0.3333, 0.0, 0.4708], ["C", 0.1667, 0.1667, 0.4708], ["C", 0.3333, 0.5, 0.4708], ["C", 0.5, 0.8333, 0.4708], ["C", 0.5, 0.3333, 0.4708], ["C", 0.6667, 0.6667, 0.4708], ["C", 0.8333, 0.0, 0.4708], ["C", 0.6667, 0.1667, 0.4708], ["C", 0.8333, 0.5, 0.4708], ["C", 0.0, 0.8333, 0.4708], ["C", 0.0, 0.3333, 0.4708], ["Si", 0.1667, 0.6667, 0.4299], ["Si", 0.3333, 0.0, 0.4299], ["Si", 0.1667, 0.1667, 0.4299], ["Si", 0.3333, 0.5, 0.4299], ["Si", 0.5, 0.8333, 0.4299], ["Si", 0.5, 0.3333, 0.4299], ["Si", 0.6667, 0.6667, 0.4299], ["Si", 0.8333, 0.0, 0.4299], ["Si", 0.6667, 0.1667, 0.4299], ["Si", 0.8333, 0.5, 0.4299], ["Si", 0.0, 0.8333, 0.4299], ["Si", 0.0, 0.3333, 0.4299], ["C", 1.0, 0.5, 0.4164], ["C", 0.1667, 0.8333, 0.4164], ["C", 0.0, 0.0, 0.4164], ["C", 0.1667, 0.3333, 0.4164], ["C", 0.3333, 0.6667, 0.4164], ["C", 0.3333, 0.1667, 0.4164], ["C", 0.5, 0.5, 0.4164], ["C", 0.6667, 0.8333, 0.4164], ["C", 0.5, 1.0, 0.4164], ["C", 0.6667, 0.3333, 0.4164], ["C", 0.8333, 0.6667, 0.4164], ["C", 0.8333, 0.1667, 0.4164], ["Si", 1.0, 0.5, 0.3754], ["Si", 0.1667, 0.8333, 0.3754], ["Si", 0.0, 0.0, 0.3754], ["Si", 0.1667, 0.3333, 0.3754], ["Si", 0.3333, 0.6667, 0.3754], ["Si", 0.3333, 0.1667, 0.3754], ["Si", 0.5, 0.5, 0.3754], ["Si", 0.6667, 0.8333, 0.3754], ["Si", 0.5, 1.0, 0.3754], ["Si", 0.6667, 0.3333, 0.3754], ["Si", 0.8333, 0.6667, 0.3754], ["Si", 0.8333, 0.1667, 0.3754], ["C", 0.1667, 0.6667, 0.3617], ["C", 0.3333, 0.0, 0.3617], ["C", 0.1667, 0.1667, 0.3617], ["C", 0.3333, 0.5, 0.3617], ["C", 0.5, 0.8333, 0.3617], ["C", 0.5, 0.3333, 0.3617], ["C", 0.6667, 0.6667, 0.3617], ["C", 0.8333, 0.0, 0.3617], ["C", 0.6667, 0.1667, 0.3617], ["C", 0.8333, 0.5, 0.3617], ["C", 0.0, 0.8333, 0.3617], ["C", 0.0, 0.3333, 0.3617], ["H", 0.1667, 0.6667, 0.3385], ["H", 0.3333, 0.0, 0.3385], ["H", 0.1667, 0.1667, 0.3385], ["H", 0.3333, 0.5, 0.3385], ["H", 0.5, 0.8333, 0.3385], ["H", 0.5, 0.3333, 0.3385], ["H", 0.6667, 0.6667, 0.3385], ["H", 0.8333, 0.0, 0.3385], ["H", 0.6667, 0.1667, 0.3385], ["H", 0.8333, 0.5, 0.3385], ["H", 0.0, 0.8333, 0.3385], ["H", 0.0, 0.3333, 0.3385], ["Si", 0.0031, 0.5033, 1.0], ["Si", 0.1708, 0.835, 0.9991], ["Si", 0.0016, 0.9999, 0.9991], ["Si", 0.1641, 0.3332, 0.9981], ["Si", 0.3385, 0.6715, 0.9984], ["Si", 0.3326, 0.1671, 0.0037], ["Si", 0.4958, 0.4968, 1.0], ["Si", 0.6709, 0.842, 0.9979], ["Si", 0.5011, 0.0057, 0.9982], ["Si", 0.6638, 0.3343, 0.0001], ["Si", 0.8319, 0.6655, 0.998], ["Si", 0.8318, 0.1755, 0.0003], ["C", 0.1707, 0.6692, 0.0133], ["C", 0.3343, 0.0004, 0.014], ["C", 0.165, 0.1681, 0.0135], ["C", 0.3314, 0.5005, 0.0127], ["C", 0.5031, 0.8388, 0.0123], ["C", 0.4997, 0.3351, 0.0149], ["C", 0.6656, 0.6688, 0.0119], ["C", 0.8362, 0.0057, 0.0127], ["C", 0.6637, 0.1689, 0.0141], ["C", 0.8332, 0.5008, 0.013], ["C", 0.0, 0.8323, 0.0126], ["C", 0.0019, 0.3368, 0.0138], ["Si", 0.1676, 0.6671, 0.0541], ["Si", 0.3337, 0.9999, 0.0547], ["Si", 0.1662, 0.167, 0.0546], ["Si", 0.3326, 0.5002, 0.0539], ["Si", 0.5007, 0.8344, 0.0537], ["Si", 0.4999, 0.3335, 0.0552], ["Si", 0.6666, 0.6673, 0.0536], ["Si", 0.8337, 0.0008, 0.0539], ["Si", 0.6659, 0.1668, 0.0545], ["Si", 0.8334, 0.5003, 0.0541], ["Si", 0.9997, 0.8326, 0.0538], ["Si", 0.0007, 0.334, 0.0543], ["C", 0.1667, 0.5, 0.068], ["C", 0.3333, 0.8333, 0.068], ["C", 0.1667, 1.0, 0.068], ["C", 0.3333, 0.3333, 0.068], ["C", 0.5, 0.6667, 0.068], ["C", 0.5, 0.1667, 0.068], ["C", 0.6667, 0.5, 0.068], ["C", 0.8333, 0.8333, 0.068], ["C", 0.6667, 1.0, 0.068], ["C", 0.8333, 0.3333, 0.068], ["C", 0.0, 0.6667, 0.068], ["C", 0.0, 0.1667, 0.068], ["Si", 0.1667, 0.5, 0.1091], ["Si", 0.3333, 0.8333, 0.1091], ["Si", 0.1667, 1.0, 0.1091], ["Si", 0.3333, 0.3333, 0.1091], ["Si", 0.5, 0.6667, 0.1091], ["Si", 0.5, 0.1667, 0.1091], ["Si", 0.6667, 0.5, 0.1091], ["Si", 0.8333, 0.8333, 0.1091], ["Si", 0.6667, 1.0, 0.1091], ["Si", 0.8333, 0.3333, 0.1091], ["Si", 0.0, 0.6667, 0.1091], ["Si", 0.0, 0.1667, 0.1091], ["C", 0.1667, 0.6667, 0.1227], ["C", 0.3333, 0.0, 0.1227], ["C", 0.1667, 0.1667, 0.1227], ["C", 0.3333, 0.5, 0.1227], ["C", 0.5, 0.8333, 0.1227], ["C", 0.5, 0.3333, 0.1227], ["C", 0.6667, 0.6667, 0.1227], ["C", 0.8333, 0.0, 0.1227], ["C", 0.6667, 0.1667, 0.1227], ["C", 0.8333, 0.5, 0.1227], ["C", 0.0, 0.8333, 0.1227], ["C", 0.0, 0.3333, 0.1227], ["Si", 0.1667, 0.6667, 0.1636], ["Si", 0.3333, 0.0, 0.1636], ["Si", 0.1667, 0.1667, 0.1636], ["Si", 0.3333, 0.5, 0.1636], ["Si", 0.5, 0.8333, 0.1636], ["Si", 0.5, 0.3333, 0.1636], ["Si", 0.6667, 0.6667, 0.1636], ["Si", 0.8333, 0.0, 0.1636], ["Si", 0.6667, 0.1667, 0.1636], ["Si", 0.8333, 0.5, 0.1636], ["Si", 0.0, 0.8333, 0.1636], ["Si", 0.0, 0.3333, 0.1636], ["C", 1.0, 0.5, 0.1771], ["C", 0.1667, 0.8333, 0.1771], ["C", 0.0, 0.0, 0.1771], ["C", 0.1667, 0.3333, 0.1771], ["C", 0.3333, 0.6667, 0.1771], ["C", 0.3333, 0.1667, 0.1771], ["C", 0.5, 0.5, 0.1771], ["C", 0.6667, 0.8333, 0.1771], ["C", 0.5, 1.0, 0.1771], ["C", 0.6667, 0.3333, 0.1771], ["C", 0.8333, 0.6667, 0.1771], ["C", 0.8333, 0.1667, 0.1771], ["Si", 1.0, 0.5, 0.2181], ["Si", 0.1667, 0.8333, 0.2181], ["Si", 0.0, 0.0, 0.2181], ["Si", 0.1667, 0.3333, 0.2181], ["Si", 0.3333, 0.6667, 0.2181], ["Si", 0.3333, 0.1667, 0.2181], ["Si", 0.5, 0.5, 0.2181], ["Si", 0.6667, 0.8333, 0.2181], ["Si", 0.5, 1.0, 0.2181], ["Si", 0.6667, 0.3333, 0.2181], ["Si", 0.8333, 0.6667, 0.2181], ["Si", 0.8333, 0.1667, 0.2181], ["C", 0.1667, 0.6667, 0.2318], ["C", 0.3333, 0.0, 0.2318], ["C", 0.1667, 0.1667, 0.2318], ["C", 0.3333, 0.5, 0.2318], ["C", 0.5, 0.8333, 0.2318], ["C", 0.5, 0.3333, 0.2318], ["C", 0.6667, 0.6667, 0.2318], ["C", 0.8333, 0.0, 0.2318], ["C", 0.6667, 0.1667, 0.2318], ["C", 0.8333, 0.5, 0.2318], ["C", 0.0, 0.8333, 0.2318], ["C", 0.0, 0.3333, 0.2318], ["H", 0.1667, 0.6667, 0.2549], ["H", 0.3333, 0.0, 0.2549], ["H", 0.1667, 0.1667, 0.2549], ["H", 0.3333, 0.5, 0.2549], ["H", 0.5, 0.8333, 0.2549], ["H", 0.5, 0.3333, 0.2549], ["H", 0.6667, 0.6667, 0.2549], ["H", 0.8333, 0.0, 0.2549], ["H", 0.6667, 0.1667, 0.2549], ["H", 0.8333, 0.5, 0.2549], ["H", 0.0, 0.8333, 0.2549], ["H", 0.0, 0.3333, 0.2549], ["La", 0.2946, 0.3083, 0.6631], ["O", 0.4377, 0.4195, 0.9024], ["O", 0.48, 0.9319, 0.815], ["O", 0.822, 0.4432, 0.8563], ["La", 0.0274, 0.8307, 0.9308], ["La", 0.3602, 0.3256, 0.7964], ["O", 0.1679, 0.344, 0.6287], ["O", 0.5196, 0.7107, 0.7293], ["La", 0.6115, 0.1785, 0.7938], ["La", 0.7327, 0.4909, 0.6631], ["O", 0.4828, 0.4721, 0.9649], ["La", 0.5098, 0.3145, 0.7263], ["La", 0.1617, 0.6284, 0.6604], ["O", 0.3516, 0.8516, 0.6868], ["O", 0.679, 0.8709, 0.628], ["O", 0.4965, 0.017, 0.963], ["O", 0.9638, 0.8086, 0.8425], ["O", 0.0027, 0.0068, 0.6289], ["La", 0.784, 0.1543, 0.7164], ["O", 0.2766, 0.299, 0.7431], ["La", 0.781, 0.6273, 0.8043], ["La", 0.5138, 0.786, 0.7794], ["O", 0.8282, 0.6588, 0.9624], ["O", 0.9895, 0.3753, 0.7391], ["La", 0.8931, 0.0924, 0.9334], ["La", 0.9728, 0.5929, 0.7386], ["O", 0.0639, 0.1919, 0.7988], ["La", 0.1764, 0.5105, 0.9312], ["O", 0.6484, 0.3081, 0.6289], ["O", 0.2898, 0.0273, 0.9082], ["O", 0.9976, 0.9887, 0.8971], ["O", 0.846, 0.6793, 0.6287], ["La", 0.588, 0.6521, 0.9321], ["O", 0.068, 0.6464, 0.9076], ["O", 0.2971, 0.8984, 0.8507], ["B", 0.9483, 0.1586, 0.8177], ["O", 0.325, 0.2902, 0.8457], ["La", 0.4688, 0.0711, 0.6605], ["La", 0.0518, 0.6519, 0.8583], ["La", 0.526, 0.6979, 0.6684], ["O", 0.9682, 0.6323, 0.6869], ["O", 0.7289, 0.5336, 0.7472], ["La", 0.0814, 0.0723, 0.7529], ["O", 0.067, 0.8592, 0.7374], ["O", 0.6527, 0.2578, 0.6947], ["O", 0.7329, 0.7946, 0.7802], ["La", 0.9993, 0.8617, 0.664], ["O", 0.4013, 0.6818, 0.9021], ["O", 0.2804, 0.5147, 0.6827], ["O", 0.3378, 0.1637, 0.6296], ["O", 0.3946, 0.143, 0.7691], ["La", 0.1842, 0.0497, 0.8648], ["La", 0.7917, 0.2091, 0.8685], ["O", 0.0093, 0.9998, 0.9638], ["O", 0.618, 0.2669, 0.9046], ["La", 0.824, 0.4458, 0.9298], ["O", 0.3466, 0.5348, 0.7872], ["O", 0.902, 0.0219, 0.7226], ["O", 0.3506, 0.6752, 0.963], ["O", 0.8077, 0.1345, 0.6284], ["O", 0.3337, 0.1191, 0.6957], ["La", 0.4244, 0.2431, 0.9372], ["La", 0.324, 0.925, 0.7321], ["O", 0.5029, 0.5043, 0.6309], ["O", 0.6467, 0.3343, 0.9651], ["O", 0.0089, 0.5082, 0.9647], ["B", 0.429, 0.9799, 0.838], ["O", 0.9615, 0.5764, 0.7922], ["O", 0.5988, 0.6223, 0.8438], ["O", 0.6755, 0.9966, 0.6697], ["La", 0.79, 0.8413, 0.8673], ["La", 0.4437, 0.9174, 0.9192], ["O", 0.7719, 0.6668, 0.9019], ["O", 0.9454, 0.3159, 0.9068], ["O", 0.862, 0.2216, 0.8115], ["O", 0.5941, 0.3844, 0.8076], ["O", 0.154, 0.3234, 0.9627], ["La", 0.2754, 0.5103, 0.7316], ["O", 0.2345, 0.6931, 0.7514], ["O", 0.7609, 0.7407, 0.6799], ["O", 0.6822, 0.8569, 0.9623], ["La", 0.3644, 0.5316, 0.8625], ["O", 0.16, 0.5191, 0.8418], ["O", 0.5222, 0.1271, 0.8447], ["La", 0.7529, 0.7547, 0.7297], ["O", 0.8249, 0.1961, 0.9658], ["O", 0.692, 0.9886, 0.8965], ["B", 0.7258, 0.0049, 0.6425], ["O", 0.5978, 0.0384, 0.7511], ["O", 0.9241, 0.0852, 0.843], ["La", 0.0834, 0.454, 0.7954], ["O", 0.9771, 0.4911, 0.6292], ["O", 0.1869, 0.8428, 0.9643], ["O", 0.3605, 0.6871, 0.6287], ["O", 0.5148, 0.4569, 0.6893], ["La", 0.5846, 0.3886, 0.8649], ["O", 0.1701, 0.8355, 0.6308]]}, "structure_after_r2scan": {"lattice_angstrom": [[9.228, 5.328, 0.0], [-9.228, 5.328, 0.0], [0.0, 0.0, 46.174]], "sites_fractional": [["Si", 0.992, 0.4944, 0.5947], ["Si", 0.1651, 0.8293, 0.5957], ["Si", 0.0037, 0.0023, 0.5945], ["Si", 0.1664, 0.3356, 0.5945], ["Si", 0.337, 0.6674, 0.5938], ["Si", 0.3345, 0.1678, 0.5945], ["Si", 0.5, 0.5006, 0.5956], ["Si", 0.6731, 0.8391, 0.592], ["Si", 0.5003, 0.999, 0.5843], ["Si", 0.6619, 0.3295, 0.5942], ["Si", 0.8366, 0.6688, 0.5941], ["Si", 0.8333, 0.1619, 0.5928], ["C", 0.1658, 0.6639, 0.5813], ["C", 0.3317, 0.9981, 0.5806], ["C", 0.1688, 0.1684, 0.5805], ["C", 0.335, 0.5011, 0.5802], ["C", 0.5027, 0.8333, 0.5788], ["C", 0.4991, 0.3338, 0.5804], ["C", 0.6673, 0.6683, 0.5811], ["C", 0.8375, 0.0008, 0.5788], ["C", 0.6681, 0.1665, 0.5792], ["C", 0.829, 0.4979, 0.5801], ["C", 0.0032, 0.8348, 0.5804], ["C", 0.997, 0.3308, 0.5804], ["Si", 0.1655, 0.6653, 0.5399], ["Si", 0.3317, 0.9994, 0.5384], ["Si", 0.1672, 0.1675, 0.5397], ["Si", 0.3333, 0.4995, 0.5396], ["Si", 0.5003, 0.8322, 0.5377], ["Si", 0.4996, 0.3343, 0.5396], ["Si", 0.6668, 0.6666, 0.5396], ["Si", 0.8351, 0.0002, 0.5386], ["Si", 0.6679, 0.1677, 0.5379], ["Si", 0.8323, 0.4999, 0.5395], ["Si", 0.0006, 0.8332, 0.5396], ["Si", 0.9998, 0.3327, 0.5395], ["C", 0.1667, 0.5, 0.5255], ["C", 0.3333, 0.8333, 0.5255], ["C", 0.1667, 1.0, 0.5255], ["C", 0.3333, 0.3333, 0.5255], ["C", 0.5, 0.6667, 0.5255], ["C", 0.5, 0.1667, 0.5255], ["C", 0.6667, 0.5, 0.5255], ["C", 0.8333, 0.8333, 0.5255], ["C", 0.6667, 1.0, 0.5255], ["C", 0.8333, 0.3333, 0.5255], ["C", 0.0, 0.6667, 0.5255], ["C", 0.0, 0.1667, 0.5255], ["Si", 0.1667, 0.5, 0.4844], ["Si", 0.3333, 0.8333, 0.4844], ["Si", 0.1667, 1.0, 0.4844], ["Si", 0.3333, 0.3333, 0.4844], ["Si", 0.5, 0.6667, 0.4844], ["Si", 0.5, 0.1667, 0.4844], ["Si", 0.6667, 0.5, 0.4844], ["Si", 0.8333, 0.8333, 0.4844], ["Si", 0.6667, 1.0, 0.4844], ["Si", 0.8333, 0.3333, 0.4844], ["Si", 0.0, 0.6667, 0.4844], ["Si", 0.0, 0.1667, 0.4844], ["C", 0.1667, 0.6667, 0.4708], ["C", 0.3333, 0.0, 0.4708], ["C", 0.1667, 0.1667, 0.4708], ["C", 0.3333, 0.5, 0.4708], ["C", 0.5, 0.8333, 0.4708], ["C", 0.5, 0.3333, 0.4708], ["C", 0.6667, 0.6667, 0.4708], ["C", 0.8333, 0.0, 0.4708], ["C", 0.6667, 0.1667, 0.4708], ["C", 0.8333, 0.5, 0.4708], ["C", 0.0, 0.8333, 0.4708], ["C", 0.0, 0.3333, 0.4708], ["Si", 0.1667, 0.6667, 0.4299], ["Si", 0.3333, 0.0, 0.4299], ["Si", 0.1667, 0.1667, 0.4299], ["Si", 0.3333, 0.5, 0.4299], ["Si", 0.5, 0.8333, 0.4299], ["Si", 0.5, 0.3333, 0.4299], ["Si", 0.6667, 0.6667, 0.4299], ["Si", 0.8333, 0.0, 0.4299], ["Si", 0.6667, 0.1667, 0.4299], ["Si", 0.8333, 0.5, 0.4299], ["Si", 0.0, 0.8333, 0.4299], ["Si", 0.0, 0.3333, 0.4299], ["C", 1.0, 0.5, 0.4164], ["C", 0.1667, 0.8333, 0.4164], ["C", 0.0, 0.0, 0.4164], ["C", 0.1667, 0.3333, 0.4164], ["C", 0.3333, 0.6667, 0.4164], ["C", 0.3333, 0.1667, 0.4164], ["C", 0.5, 0.5, 0.4164], ["C", 0.6667, 0.8333, 0.4164], ["C", 0.5, 1.0, 0.4164], ["C", 0.6667, 0.3333, 0.4164], ["C", 0.8333, 0.6667, 0.4164], ["C", 0.8333, 0.1667, 0.4164], ["Si", 1.0, 0.5, 0.3754], ["Si", 0.1667, 0.8333, 0.3754], ["Si", 0.0, 0.0, 0.3754], ["Si", 0.1667, 0.3333, 0.3754], ["Si", 0.3333, 0.6667, 0.3754], ["Si", 0.3333, 0.1667, 0.3754], ["Si", 0.5, 0.5, 0.3754], ["Si", 0.6667, 0.8333, 0.3754], ["Si", 0.5, 1.0, 0.3754], ["Si", 0.6667, 0.3333, 0.3754], ["Si", 0.8333, 0.6667, 0.3754], ["Si", 0.8333, 0.1667, 0.3754], ["C", 0.1667, 0.6667, 0.3617], ["C", 0.3333, 0.0, 0.3617], ["C", 0.1667, 0.1667, 0.3617], ["C", 0.3333, 0.5, 0.3617], ["C", 0.5, 0.8333, 0.3617], ["C", 0.5, 0.3333, 0.3617], ["C", 0.6667, 0.6667, 0.3617], ["C", 0.8333, 0.0, 0.3617], ["C", 0.6667, 0.1667, 0.3617], ["C", 0.8333, 0.5, 0.3617], ["C", 0.0, 0.8333, 0.3617], ["C", 0.0, 0.3333, 0.3617], ["H", 0.1667, 0.6667, 0.3385], ["H", 0.3333, 0.0, 0.3385], ["H", 0.1667, 0.1667, 0.3385], ["H", 0.3333, 0.5, 0.3385], ["H", 0.5, 0.8333, 0.3385], ["H", 0.5, 0.3333, 0.3385], ["H", 0.6667, 0.6667, 0.3385], ["H", 0.8333, 0.0, 0.3385], ["H", 0.6667, 0.1667, 0.3385], ["H", 0.8333, 0.5, 0.3385], ["H", 0.0, 0.8333, 0.3385], ["H", 0.0, 0.3333, 0.3385], ["Si", 0.0022, 0.5008, 0.0], ["Si", 0.1677, 0.8315, 0.0003], ["Si", 0.0009, 0.994, 0.9992], ["Si", 0.162, 0.3304, 0.9989], ["Si", 0.3358, 0.67, 0.9987], ["Si", 0.3314, 0.1646, 0.0098], ["Si", 0.4913, 0.4926, 0.0], ["Si", 0.6673, 0.8364, 0.9973], ["Si", 0.5016, 0.004, 0.9987], ["Si", 0.6658, 0.3325, 0.0001], ["Si", 0.8303, 0.6627, 0.9984], ["Si", 0.8312, 0.1721, 0.9994], ["C", 0.1687, 0.6667, 0.0138], ["C", 0.3339, 0.9989, 0.0145], ["C", 0.164, 0.1649, 0.0137], ["C", 0.3292, 0.4986, 0.013], ["C", 0.5019, 0.8367, 0.0123], ["C", 0.4995, 0.3323, 0.0148], ["C", 0.6627, 0.6647, 0.0117], ["C", 0.835, 0.0018, 0.0118], ["C", 0.6647, 0.1671, 0.0139], ["C", 0.8328, 0.4989, 0.0132], ["C", 0.9982, 0.829, 0.0134], ["C", 0.9995, 0.3333, 0.0138], ["Si", 0.1668, 0.6661, 0.0542], ["Si", 0.3337, 0.9988, 0.0556], ["Si", 0.165, 0.1664, 0.0554], ["Si", 0.3321, 0.5004, 0.0539], ["Si", 0.5009, 0.8341, 0.0536], ["Si", 0.501, 0.3339, 0.0558], ["Si", 0.6658, 0.6669, 0.0534], ["Si", 0.8331, 0.9998, 0.0534], ["Si", 0.6667, 0.1665, 0.0543], ["Si", 0.8337, 0.4998, 0.054], ["Si", 0.9987, 0.8315, 0.0541], ["Si", 0.0001, 0.3338, 0.0542], ["C", 0.1667, 0.5, 0.068], ["C", 0.3333, 0.8333, 0.068], ["C", 0.1667, 1.0, 0.068], ["C", 0.3333, 0.3333, 0.068], ["C", 0.5, 0.6667, 0.068], ["C", 0.5, 0.1667, 0.068], ["C", 0.6667, 0.5, 0.068], ["C", 0.8333, 0.8333, 0.068], ["C", 0.6667, 1.0, 0.068], ["C", 0.8333, 0.3333, 0.068], ["C", 0.0, 0.6667, 0.068], ["C", 0.0, 0.1667, 0.068], ["Si", 0.1667, 0.5, 0.1091], ["Si", 0.3333, 0.8333, 0.1091], ["Si", 0.1667, 1.0, 0.1091], ["Si", 0.3333, 0.3333, 0.1091], ["Si", 0.5, 0.6667, 0.1091], ["Si", 0.5, 0.1667, 0.1091], ["Si", 0.6667, 0.5, 0.1091], ["Si", 0.8333, 0.8333, 0.1091], ["Si", 0.6667, 1.0, 0.1091], ["Si", 0.8333, 0.3333, 0.1091], ["Si", 0.0, 0.6667, 0.1091], ["Si", 0.0, 0.1667, 0.1091], ["C", 0.1667, 0.6667, 0.1227], ["C", 0.3333, 0.0, 0.1227], ["C", 0.1667, 0.1667, 0.1227], ["C", 0.3333, 0.5, 0.1227], ["C", 0.5, 0.8333, 0.1227], ["C", 0.5, 0.3333, 0.1227], ["C", 0.6667, 0.6667, 0.1227], ["C", 0.8333, 0.0, 0.1227], ["C", 0.6667, 0.1667, 0.1227], ["C", 0.8333, 0.5, 0.1227], ["C", 0.0, 0.8333, 0.1227], ["C", 0.0, 0.3333, 0.1227], ["Si", 0.1667, 0.6667, 0.1636], ["Si", 0.3333, 0.0, 0.1636], ["Si", 0.1667, 0.1667, 0.1636], ["Si", 0.3333, 0.5, 0.1636], ["Si", 0.5, 0.8333, 0.1636], ["Si", 0.5, 0.3333, 0.1636], ["Si", 0.6667, 0.6667, 0.1636], ["Si", 0.8333, 0.0, 0.1636], ["Si", 0.6667, 0.1667, 0.1636], ["Si", 0.8333, 0.5, 0.1636], ["Si", 0.0, 0.8333, 0.1636], ["Si", 0.0, 0.3333, 0.1636], ["C", 1.0, 0.5, 0.1771], ["C", 0.1667, 0.8333, 0.1771], ["C", 0.0, 0.0, 0.1771], ["C", 0.1667, 0.3333, 0.1771], ["C", 0.3333, 0.6667, 0.1771], ["C", 0.3333, 0.1667, 0.1771], ["C", 0.5, 0.5, 0.1771], ["C", 0.6667, 0.8333, 0.1771], ["C", 0.5, 1.0, 0.1771], ["C", 0.6667, 0.3333, 0.1771], ["C", 0.8333, 0.6667, 0.1771], ["C", 0.8333, 0.1667, 0.1771], ["Si", 1.0, 0.5, 0.2181], ["Si", 0.1667, 0.8333, 0.2181], ["Si", 0.0, 0.0, 0.2181], ["Si", 0.1667, 0.3333, 0.2181], ["Si", 0.3333, 0.6667, 0.2181], ["Si", 0.3333, 0.1667, 0.2181], ["Si", 0.5, 0.5, 0.2181], ["Si", 0.6667, 0.8333, 0.2181], ["Si", 0.5, 1.0, 0.2181], ["Si", 0.6667, 0.3333, 0.2181], ["Si", 0.8333, 0.6667, 0.2181], ["Si", 0.8333, 0.1667, 0.2181], ["C", 0.1667, 0.6667, 0.2318], ["C", 0.3333, 0.0, 0.2318], ["C", 0.1667, 0.1667, 0.2318], ["C", 0.3333, 0.5, 0.2318], ["C", 0.5, 0.8333, 0.2318], ["C", 0.5, 0.3333, 0.2318], ["C", 0.6667, 0.6667, 0.2318], ["C", 0.8333, 0.0, 0.2318], ["C", 0.6667, 0.1667, 0.2318], ["C", 0.8333, 0.5, 0.2318], ["C", 0.0, 0.8333, 0.2318], ["C", 0.0, 0.3333, 0.2318], ["H", 0.1667, 0.6667, 0.2549], ["H", 0.3333, 0.0, 0.2549], ["H", 0.1667, 0.1667, 0.2549], ["H", 0.3333, 0.5, 0.2549], ["H", 0.5, 0.8333, 0.2549], ["H", 0.5, 0.3333, 0.2549], ["H", 0.6667, 0.6667, 0.2549], ["H", 0.8333, 0.0, 0.2549], ["H", 0.6667, 0.1667, 0.2549], ["H", 0.8333, 0.5, 0.2549], ["H", 0.0, 0.8333, 0.2549], ["H", 0.0, 0.3333, 0.2549], ["La", 0.3061, 0.3107, 0.6618], ["O", 0.4432, 0.3887, 0.9035], ["O", 0.4833, 0.9043, 0.8155], ["O", 0.8249, 0.405, 0.8585], ["La", 0.0312, 0.8023, 0.931], ["La", 0.3619, 0.2957, 0.7973], ["O", 0.1679, 0.345, 0.6291], ["O", 0.5256, 0.6988, 0.7298], ["La", 0.6159, 0.1517, 0.7942], ["La", 0.7392, 0.4852, 0.6635], ["O", 0.4699, 0.4563, 0.9655], ["La", 0.5203, 0.2997, 0.7271], ["La", 0.1633, 0.6205, 0.6594], ["O", 0.3722, 0.8419, 0.6856], ["O", 0.6788, 0.869, 0.6278], ["O", 0.4935, 0.0184, 0.9637], ["O", 0.9593, 0.7704, 0.8428], ["O", 0.0016, 0.0054, 0.6295], ["La", 0.7979, 0.1433, 0.716], ["O", 0.2909, 0.2866, 0.7429], ["La", 0.7826, 0.5992, 0.8037], ["La", 0.5096, 0.7516, 0.7812], ["O", 0.8268, 0.6571, 0.963], ["O", 0.0008, 0.3605, 0.7381], ["La", 0.8965, 0.0722, 0.934], ["La", 0.9853, 0.5811, 0.7391], ["O", 0.0662, 0.1563, 0.7979], ["La", 0.1852, 0.4975, 0.932], ["O", 0.6463, 0.3017, 0.6288], ["O", 0.289, 0.9978, 0.9086], ["O", 0.9944, 0.9563, 0.8978], ["O", 0.8464, 0.6756, 0.629], ["La", 0.6013, 0.626, 0.9327], ["O", 0.0748, 0.6215, 0.9075], ["O", 0.297, 0.8722, 0.8499], ["B", 0.9492, 0.1211, 0.8162], ["O", 0.3257, 0.2572, 0.8469], ["La", 0.4711, 0.0674, 0.6617], ["La", 0.0524, 0.6187, 0.858], ["La", 0.5294, 0.7045, 0.6695], ["O", 0.9747, 0.6269, 0.6871], ["O", 0.7414, 0.5209, 0.7475], ["La", 0.1014, 0.0555, 0.7507], ["O", 0.0813, 0.8399, 0.7386], ["O", 0.66, 0.2466, 0.6945], ["O", 0.7282, 0.7643, 0.7809], ["La", 0.9974, 0.8579, 0.6645], ["O", 0.4093, 0.6531, 0.9032], ["O", 0.2857, 0.5113, 0.6822], ["O", 0.3386, 0.1575, 0.6296], ["O", 0.3934, 0.115, 0.7692], ["La", 0.1854, 0.0174, 0.8651], ["La", 0.8005, 0.1765, 0.8672], ["O", 0.0161, 0.9904, 0.9642], ["O", 0.6095, 0.2292, 0.9063], ["La", 0.8258, 0.4069, 0.9291], ["O", 0.3475, 0.5049, 0.7881], ["O", 0.9188, 0.0068, 0.7203], ["O", 0.3452, 0.6757, 0.9632], ["O", 0.8061, 0.1328, 0.6282], ["O", 0.3381, 0.1002, 0.6962], ["La", 0.4247, 0.212, 0.9368], ["La", 0.3414, 0.9067, 0.7326], ["O", 0.502, 0.501, 0.6311], ["O", 0.6488, 0.3336, 0.9651], ["O", 0.0107, 0.5048, 0.9648], ["B", 0.4318, 0.9527, 0.8383], ["O", 0.9632, 0.5442, 0.7928], ["O", 0.5962, 0.5894, 0.8441], ["O", 0.689, 0.9939, 0.6702], ["La", 0.791, 0.8075, 0.8676], ["La", 0.4611, 0.8946, 0.9217], ["O", 0.7724, 0.6244, 0.9018], ["O", 0.9511, 0.2874, 0.9067], ["O", 0.8636, 0.1857, 0.8102], ["O", 0.5979, 0.3555, 0.8075], ["O", 0.1498, 0.3123, 0.9638], ["La", 0.2827, 0.4922, 0.7311], ["O", 0.2462, 0.6753, 0.7526], ["O", 0.7586, 0.7298, 0.6802], ["O", 0.6726, 0.8439, 0.9615], ["La", 0.3642, 0.4987, 0.8634], ["O", 0.1579, 0.482, 0.8422], ["O", 0.5282, 0.0977, 0.8459], ["La", 0.7584, 0.7401, 0.7304], ["O", 0.824, 0.1886, 0.9647], ["O", 0.6975, 0.9628, 0.8973], ["B", 0.733, 0.0032, 0.6425], ["O", 0.6086, 0.0341, 0.75], ["O", 0.9222, 0.0469, 0.8416], ["La", 0.0827, 0.4202, 0.7952], ["O", 0.9741, 0.4863, 0.6293], ["O", 0.1893, 0.8454, 0.966], ["O", 0.3655, 0.6924, 0.6284], ["O", 0.5182, 0.44, 0.6905], ["La", 0.5885, 0.3583, 0.8657], ["O", 0.1722, 0.8329, 0.6312]]}, "definitions": "The barrier for holes is the channel's valence edge less the insulator's, and that for electrons is the insulator's conduction edge less the channel's. By our own rule, the glass's valence edge passes over one filled level for every 20 anions, which in oxides usually puts it 0.2 to 0.7 eV under the highest, and with nitrogen can put it further. Its conduction edge passes over up to as many empty levels that are spread over fewer than ten atoms.", "run_times": ["r²SCAN and HSE06 on the channel's crystal (8 atoms): 8 s on 16 vCPUs (Intel Xeon).", "melt, quench and vibrations of the glass with PET-MAD, 6 runs (95 atoms): 831 to 1,087 s each on 4 vCPUs (Intel Xeon).", "r²SCAN relaxation of the glass in the DFT code, 6 runs (95 atoms): 222 to 723 s each on 16 vCPUs (AMD EPYC, Intel Xeon).", "levels of the glass in the DFT code, once with HSE06 and twice with dielectric-dependent PBE0, 6 runs (95 atoms): 248 to 465 s each on 16 vCPUs (AMD EPYC, Intel Xeon).", "melt and quench of the insulator on the channel with PET-MAD, 10 runs (265 atoms): 661 to 1,775 s each on 16 vCPUs (AMD EPYC, Intel Xeon).", "r²SCAN relaxation of the stack in the DFT code, 10 runs (361 atoms): 255 to 713 s each on 16 vCPUs (AMD EPYC, Intel Xeon)."]}